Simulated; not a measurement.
{"formula": "CrO2F2", "space_group": "P2_1/c", "property": "point defect", "of": {"defect": "F vacancy", "site": ["F", "4e", 0.0457, 0.1759, 0.2056]}, "method": {"name": "r²SCAN+rVV10 supercell at one k-point, searched from several starting structures in PBEsol, corrected for its size, and set against HSE06's band edges", "program": "VASP 6.6.1, with our DFT code for the band edges and the permittivity, and pydefect 0.10.1 for the correction", "known_error": "Seven anion vacancies' levels were 0.6 eV from measured ones on average; formation energies were 0.5 eV off for Schottky and Frenkel pairs, nearly all in halides, and a like calculation of neutral oxygen vacancies was 0.8 eV off."}, "notes": ["Charges from +1 to −3 were calculated, in a supercell of 80 atoms whose images lie 10.3 Å apart. There, at one mean-value k-point, away from Γ, VASP relaxed twelve defect structures with PBEsol, and then, with r²SCAN+rVV10, the best at each charge that the defect held. A relaxation stops, often at its first step in the second functional, once it is predicted to gain under 4 meV more in the first or 8 meV in the second, and that gain is counted. One that runs out of steps may have up to 50 meV left. The size correction (after Kumagai and Oba) uses a static permittivity of 3.9 to 7.0 by axis. Of two sites it is on the one that is lowest at a charge of +1, by 0.21 eV in PBEsol. Its other charges were started only there, and on another site its levels may differ.", "Only the nearest neighbours are listed, so longer bonds may be left out.", "The remaining notes are on the crystal's structure and ground state.", "In a chromate or an alkali metal's vanadate, the gap in r²SCAN+rVV10 can be too wide, as four were by 15 to 23% in our tests."], "caution": "Some of these results are doubtful; see the notes after them.", "structure": {"cell": {"a": 5.717, "b": 4.853, "c": 8.823, "beta": 93.06}, "sites": [["Cr", "4e", 0.1924, 0.0574, 0.3749], ["O", "4e", 0.305, 0.1755, 0.9409], ["O", "4e", 0.3969, 0.6126, 0.8134], ["F", "4e", 0.0457, 0.1759, 0.2056], ["F", "4e", 0.1527, 0.6398, 0.0474]], "relaxed_in": "r²SCAN+rVV10", "starting_structure": "a measured one from the Crystallography Open Database"}, "values": {"stable_charges": null, "transition_levels": null, "formation_energy_with_fermi_level_at_valence_band_top_eV": null, "formation_energy_with_fermi_level_in_mid_gap_eV": null}, "ground_state": {"method": "r²SCAN+rVV10", "program": "our DFT code", "energy_above_hull_meV_per_atom": 115, "magnetic_order": "none"}, "notes_on_the_results": {"notes": ["The band edges are HSE06's, by our DFT code, 4.2 eV apart. Aligned by the mean electrostatic potential, HSE06's valence-band top lies 0.80 eV below r²SCAN+rVV10's, and its conduction-band bottom 0.57 eV above r²SCAN+rVV10's, whose gap is 2.84 eV with the supercell's settings. Unless it is said below, a deep level stays put while those edges move, so its depth changes by that edge's shift.", "The defect's levels aren't settled, since at a charge of −2 and −3 a run didn't finish or didn't settle.", "The study goes on without counting those runs of the defect, so none of the numbers below is settled. That leaves no calculated state at a charge of −2 and −3, though one there may be stable. It may lie far lower, so any formation energy below may be far too high, and any charge beyond those that were calculated is a guess. As the Fermi level rises through the gap, the defect's charge goes from +1 to 0. (+1/0) lies 2.32 eV above the valence-band top and 1.90 eV below the conduction-band bottom. A missing state could only deepen the donor level.", "At a charge of +1, one O atom nearby moves 1.8 Å towards the site, and then has 1 Cr at 1.55 Å. At a charge of 0, with one unpaired electron and 73% of the atoms' spin on one Cr, one O atom nearby moves 2.3 Å, into the empty site, and then has 1 Cr at 1.60 Å.", "Formation energy, not settled: 1.01 eV with the Fermi level in mid-gap (−1.10 eV at the valence-band top and 1.22 eV at the conduction-band bottom), with a chemical potential, counted from the element at 0 K, of −1.92 eV for F, in equilibrium with solid CrF₃ from the Materials Project and solid Cr₂O₄F from our own calculations. By these energies the crystal can't form from F₂ and O₂ at 1000 K and 1 bar (−1.09 eV for F and −1.10 eV for O), so, of the growths that its competing phases allow, the one that needs the least of those gases is taken, whether or not it is the best. Where the energy is below zero, the defect would form until it had moved the Fermi level. These energies put the crystal 98 meV per atom above its competing phases of other formulas, so it is taken as level with them, which narrows the chemical potentials' range or fixes them.", "At a charge of 0 the defect can capture a hole from the valence-band top, which frees 2.32 eV. Its luminescence isn't settled, since its levels aren't, so these numbers are only for information. The atoms then move, by 5.9 amu^½ Å in mass-weighted distance, and give 1.10 eV to phonons, so the emission peaks at 1.22 eV. Of that relaxation, 0.27 eV is the correction for the cell's size, mostly for the ions' polarisation beyond it. The motion and its forces are only those within the cell. By the forces that set off that motion, the phonons' mean energy is 50 meV, and so the Huang–Rhys factor is 22. That makes the band 0.55 eV wide at half its height in the cold, and 0.64 eV at 300 K. The two states' parabolas cross 0.34 eV up, which is the classical barrier to capture without light. Any error in HSE06's gap passes into these energies.", "At a charge of −2 and −3 at least one starting structure didn't settle, or rearranged the whole cell, and is left out.", "The remaining notes are on the crystal's structure and ground state.", "Started from a learned potential's guess instead, DFT relaxes the crystal into another form, with space group P2_1/c and 13.88 Å³ per atom, which is 10 meV per atom lower, and which the energy above the hull doesn't count."]}, "run_times": {"this_property": ["Our DFT code, r²SCAN single point (20 atoms, 36 k-points): 11 s on 4 vCPUs (AMD EPYC).", "Our DFT code, r²SCAN single point (20 atoms, 168 k-points): 12 s on 16 vCPUs (AMD EPYC).", "Our DFT code, r²SCAN single point with band energies, 2 runs (20 atoms, 36 k-points): 7 s (bands at 45 k-points) and 11 s (bands at 104 k-points) on 16 vCPUs (AMD EPYC).", "Our DFT code, r²SCAN single point with band energies, 2 runs (20 atoms): 13 s (36 k-points, bands at 30 k-points) and 14 s (80 k-points, bands at 4 k-points) on 4 vCPUs (AMD EPYC).", "Our DFT code, HSE06 single point with band energies (20 atoms, 48 k-points, bands at 3 k-points): 1.8 min on 16 vCPUs (AMD EPYC).", "Our DFT code, r²SCAN DFPT Γ-point phonons, permittivity and Born charges with their ground state (20 atoms, 64 k-points, further k-points of its own for the field's response): 57 s on 16 vCPUs (AMD EPYC).", "pydefect, finite-size charge corrections, 11 runs: 2 s each on 4 vCPUs, summing to 22 s.", "Its runs, timed or not, include those on the perfect crystal, and any on an element, but not those behind its hull of competing phases."]}}